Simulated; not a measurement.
{"formula": "Lu2CuO4", "space_group": "I4/mmm", "property": "band gap", "method": {"name": "HSE06, without phonons or spin–orbit coupling", "program": "dft", "known_error": "In our tests on nine magnetic oxides of copper, HSE06's gap was always wider than the measured one, by 1.4 eV on average."}, "notes": ["Whether the gap is direct is judged in the zone of the magnetic cell, which is twice as large as the crystal's primitive cell and folds its bands.", "Excitations within a partly filled d shell can absorb light far below this gap.", "The remaining notes are on the crystal's structure and ground state.", "r²SCAN can choose the wrong magnetic order, or give one to a crystal that really has none."], "values": {"band_gap_eV": 2.66, "gap_type": "indirect", "least_direct_gap_eV": 3.31, "sizes_of_the_largest_moments_within_atomic_spheres_μB": {"Cu": 0.65}}, "structure": {"cell": {"a": 3.799, "c": 11.359}, "sites": [["Lu", "4e", 0, 0, 0.3481], ["Cu", "2a", 0, 0, 0], ["O", "4c", 0, 0.5, 0], ["O", "4d", 0, 0.5, 0.25]], "relaxed_in": "r²SCAN", "starting_structure": "a calculated one from the Alexandria database"}, "ground_state": {"method": "r²SCAN", "program": "dft", "energy_above_hull_meV_per_atom": 78, "band_gap_eV": 0.37, "magnetic_order": "antiferromagnetic"}, "run_times": {"this_property": ["HSE06 single point with band energies (14 atoms, 48 k-points, bands at 7 k-points, spin-polarised): 30 s on 16 vCPUs (AMD EPYC)."]}}